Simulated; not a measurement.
{"formula": "GeS2", "space_group": "I-42d", "property": "refractive index and optical absorption", "method": {"name": "r²SCAN by independent particles, moved to HSE06's gap, without excitons, local fields, phonons or spin–orbit coupling", "program": "dft", "known_error": "In our tests on 54 crystals with direct gaps over 1.2 eV, it missed the refractive index measured below the gap by 3% on average, while Abbe numbers were about a quarter too high, and absorption near the edge was often only half the measured."}, "notes": ["The onsets share the error of HSE06's gap. In our tests on 150 semiconductors to which it gave 1 to 4 eV, HSE06 missed the measured gap by 0.3 eV on average, and was up to about 1 eV too narrow in ionic ones.", "Coordinates of k are in the reciprocal axes of the conventional cell.", "The remaining notes are on the crystal's structure and ground state.", "The measured crystal that matches it was made under high pressure, and may be only metastable at normal pressure.", "A real form can lie above another if it is made at high pressure or temperature. DFT can also misrank two forms, as r²SCAN puts rutile above anatase, and hcp Co above bcc.", "The gap in r²SCAN is typically 20 to 30% too narrow, by our tests."], "caution": "The crystal's structure or ground state is in some doubt; see the notes after the results.", "structure": {"cell": {"a": 5.676, "c": 9.021}, "sites": [["Ge", "4a", 0, 0, 0], ["S", "8d", 0.2282, 0.25, 0.125]], "relaxed_in": "r²SCAN", "starting_structure": "a measured one from the Crystallography Open Database"}, "values": {"refractive_index_at_long_wavelengths": 2.34, "electronic_permittivity": 5.49, "refractive_index_at_589_nm": 2.46, "refractive_index_at_589_nm_by_polarisation": {"across c": 2.48, "along c": 2.4}, "birefringence_at_long_wavelengths": 0.082, "birefringence_at_589_nm": 0.081, "abbe_number": 16, "onset_of_direct_absorption_at_1_per_μm_eV": 3.94, "onset_above_band_gap_eV": 0.24, "onset_of_direct_absorption_at_10_per_μm_eV": 4.11, "direct_absorption_at_589_nm_per_μm": 0, "efficiency_of_an_ideal_solar_cell_0.5_μm_thick_by_direct_absorption_percent": 0.1}, "measured": ["Measured on GeS2 (amorphous): refractive index 2.2 (at 589 nm).", "Measured on GeS2 (amorphous): refractive index 2.1635 (at 532 nm)."], "ground_state": {"method": "r²SCAN", "program": "dft", "energy_above_hull_meV_per_atom": 7, "magnetic_order": "none"}, "notes_on_the_results": {"notes": ["Every transition is moved up by 0.71 eV, which makes the least direct gap 3.85 eV, as in HSE06. The band gap in HSE06 is 3.70 eV, and without phonons nothing is absorbed between the two.", "The transition across r²SCAN's least direct gap, at a point near k = (0.25, 0, 1), is weak: its Kane energy 2|p|²/m is 0.02 eV, as a mean over polarisations (0.00 across c and 0.05 along c). The first transition at that point whose mean Kane energy is 1 eV or more lies 1.12 eV higher.", "Some polarisation reaches 1 per μm at 3.90 eV, and at 4.03 eV all of them do, a spread of 0.13 eV. By axis, it is first reached at 4.03 eV across c and 3.90 eV along c.", "Up to 11 eV, the mean ε₂, smoothed, has peaks of 7.0 at 4.4 eV, 13 at 6.0 eV and 7.4 at 7.9 eV.", "The remaining notes are on the crystal's structure and ground state.", "Its volume ends 6% larger than in the measured structure from which it began, which is beyond the usual error.", "The crystal lies 7 meV per atom above another structure of this formula, a measured one (COD 2106673) in space group P2_1/c, whose strongest bonds, judged by their lengths, form layers."]}, "run_times": {"this_property": ["HSE06 single point with band energies (6 atoms, 75 k-points, bands at 7 k-points): 26 s on 16 vCPUs (AMD EPYC).", "r²SCAN single point with independent-particle optics, 2 runs (6 atoms, 5×5×5 k-mesh): 8 s (1 k-point for the optics, 13 empty bands) and 31 s (28 empty bands) on 4 vCPUs.", "Together these used 9.5 vCPU-minutes."]}}